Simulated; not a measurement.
{"formula": "Fe2Co3Ir2", "space_group": "C2/m", "property": "magnetic ground state among collinear orders", "method": {"name": "r²SCAN", "program": "dft", "known_error": "On metals of V to Ni other than oxides and halides in our tests, it told rightly whether a magnet has a net moment or is an antiferromagnet in 82 of 96, made strong magnets' net moments 14% too large on average, and gave moments to 13 of 22 that have no magnetic order. Its competing phases and elements may have used any of our builds. Put on one zero, their energies agreed within 0.13 meV per atom in nine of ten, but about one magnetic run in fifty ended in another state."}, "notes": ["The moments are spins alone, and a site's is that within a sphere whose radius is about 0.4 of its atom's shortest bond.", "A label such as Co1 counts that element's sites, in the structure's order.", "The values with spin–orbit coupling rest on a further run, with no atom moved and the spins started along c. All the others leave it out.", "Moments that are too large can reverse the polarisation's sign, as they do in iron.", "r²SCAN puts the magnetic metals Cr, Fe and Co too low in energy beside many of their compounds, so one that has been made can seem unstable, most of all where that element is among its competing phases.", "In our tests r²SCAN made most magnetic metals' net moments too large, a few by over half. A weak moment can be several times too large, and even a large one may not be real."], "caution": "Some of these results are doubtful; see the notes after them.", "values": {"magnetic_order": "ferromagnetic", "kind_of_order_is_decided_in_this_method": false, "net_moment_μB_per_formula_unit": 12.07, "magnetisation_T": 1.63, "site_moments_μB": {"Fe": 2.98, "Co1": 2.0, "Co2": 1.99, "Ir": 0.34}, "spin_polarisation_at_fermi_level_percent": -45, "with_spin_orbit": {"sizes_of_spin_moments_μB": {"Fe": 2.97, "Co": 1.98, "Ir": 0.33}, "net_spin_moment_μB_per_formula_unit": 12.0}, "without_it_on_the_same_k_points": {"sizes_of_spin_moments_μB": {"Fe": 2.98, "Co": 1.99, "Ir": 0.34}, "net_spin_moment_μB_per_formula_unit": 12.06}, "list_of_orders": [{"order": "parallel spins", "energy_meV_per_magnetic_atom": 0}, {"order": "spins opposed in none of the Co2–Fe pairs at 2.46 Å, none of the Co1–Fe pairs at 2.51 Å, none of the Co2–Co2 pairs at 2.53 Å and all of the Fe–Fe pairs at 2.80 Å", "energy_meV_per_magnetic_atom": 7.7}, {"order": "spins opposed in none of the Co2–Fe pairs at 2.46 Å, none of the Co1–Fe pairs at 2.51 Å, all of the Co2–Co2 pairs at 2.53 Å and all of the Fe–Fe pairs at 2.80 Å", "energy_meV_per_magnetic_atom": 114}, {"order": "spins opposed in all of the Co2–Fe pairs at 2.46 Å, none of the Co1–Fe pairs at 2.51 Å, all of the Co2–Co2 pairs at 2.53 Å and none of the Fe–Fe pairs at 2.80 Å", "energy_meV_per_magnetic_atom": 152}, {"order": "Co opposed to Fe (spins opposed in all of the Co2–Fe pairs at 2.46 Å, all of the Co1–Fe pairs at 2.51 Å, none of the Co2–Co2 pairs at 2.53 Å and none of the Fe–Fe pairs at 2.80 Å)", "energy_meV_per_magnetic_atom": 209}]}, "structure": {"cell": {"a": 8.342, "b": 3.61, "c": 5.782, "beta": 97.65}, "sites": [["Fe", "4i", 0.4252, 0, 0.2688], ["Co", "2a", 0, 0, 0], ["Co", "4i", 0.2883, 0, 0.8642], ["Ir", "4i", 0.1415, 0, 0.4268]], "relaxed_in": "r²SCAN", "starting_structure": "a calculated one from the Alexandria database"}, "ground_state": {"method": "r²SCAN", "program": "dft", "energy_above_hull_meV_per_atom": 127}, "notes_on_the_results": {"notes": ["By their coarse meshes of k-points, the list's energies can be several meV off.", "The polarisation is averaged over about 0.1 eV, and is negative since it favours the minority spin.", "The magnetic order is undecided, since the lowest states are too close to rank with confidence. One of them has opposed spins and no net moment, and the values are for another.", "This is the lowest state found from 29 collinear starts. The list's distances and energies, per Fe or Co atom, are from rougher runs with fewer k-points, on the structure relaxed from parallel spins. With the two compared states relaxed and with the full k-points, the best other state lies 1.9 meV per Fe or Co atom higher. The list leaves out further states, from +128 up."]}}